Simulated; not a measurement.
{"formula": "Ta2NiS5", "space_group": "Cmcm", "property": "surface energy and work function", "of": {"face": "(0 4 1)", "termination": "S (out of 3 S), with S (out of TaS) at 0.68 Å, half a plane of Ta at 1.55 Å, Ni at 1.70 Å, S at 1.98 Å, Ta (out of TaS) at 2.39 Å, 3 S at 2.96 Å, 2 S (out of 3 S) at 3.16 Å and TaS at 3.69 Å beneath it as cut"}, "method": {"name": "r²SCAN+rVV10 on a slab", "program": "dft", "known_error": "In our r²SCAN tests, work functions were 0.2 eV too low on average and up to 0.7 (37 faces of 16 crystals), and five elements' mean surface energies within 21% of measurement; compounds' are untested."}, "notes": ["The surface stress is rough: in our test on one face of a metal, it went from 0.8 to 1.9 N/m with the mesh and the thickness.", "Layers, chains or molecules can stay where the learned potential left them, with forces under the limit, so the outer atoms' moves are unsure.", "The cut isn't flat, but goes round some atoms.", "The cut breaks 1.9 Ta–S (2.56 Å) bonds per nm², for the two new faces together.", "The slab is bare and stoichiometric. A learned potential (PET-OMat) chose its cut and starting positions, from which r²SCAN+rVV10 relaxed it. A reconstruction may have been missed, and no other thickness was tried.", "The values leave out spin–orbit coupling."], "caution": "The crystal's structure or ground state is in some doubt; see the notes after the results.", "values": {"surface_energy_J_per_m2": 0.28, "work_function_eV": 5.5, "tensile_surface_stress_averaged_over_directions_N_per_m": 0.2, "outer_atoms_move_out_from_slab_middle_A": {"S": -0.26}}, "structure": {"cell": {"a": 3.415, "b": 12.221, "c": 15.107}, "sites": [["Ni", "4c", 0, 0.2003, 0.25], ["Ta", "8f", 0, 0.2777, 0.6092], ["S", "4c", 0, 0.8196, 0.25], ["S", "8f", 0, 0.0862, 0.1368], ["S", "8f", 0, 0.3512, 0.0493]], "relaxed_in": "r²SCAN+rVV10", "starting_structure": "a calculated one from the Materials Project", "slab": {"atoms": 64, "thickness_A": 12.0, "surface_cell": {"a": 3.41, "b": 30.87, "gamma": 86.8}}}, "ground_state": {"method": "r²SCAN+rVV10", "program": "dft", "energy_above_hull_meV_per_atom": 1, "magnetic_order": "none"}, "notes_on_the_results": {"notes": ["The remaining notes are on the crystal's structure and ground state.", "The ground state's bands, in r²SCAN+rVV10, touch or overlap only slightly, and that functional can close a real gap."]}, "run_times": {"this_property": ["The learned potential PET-OMat, first guess at the structure, which DFT may not use (16 atoms): 13 s on 4 vCPUs (AMD EPYC).", "The learned potential PET-OMat, screening and relaxations of candidate slabs, 3 runs (at most 112 atoms): from 84 s (1 face) to 6.2 min (13 faces) on 16 vCPUs (AMD EPYC), summing to 9.6 min.", "r²SCAN+rVV10 relaxation in a fixed cell, 2 runs (32 atoms, 33 k-points, cell with vacuum): 28 s (4 steps) and 76 s (6 steps) on 16 vCPUs (AMD EPYC).", "r²SCAN+rVV10 single point, 2 runs (32 atoms, 64 k-points, cell with vacuum): 35 to 65 s each on 16 vCPUs (AMD EPYC).", "r²SCAN+rVV10 single point (16 atoms, 704 k-points): 2.0 min on 4 vCPUs (Intel Xeon 6975P-C).", "r²SCAN+rVV10 single point, 3 runs: from 30 s (16 atoms, 704 k-points) to 2.0 min (64 atoms, 32 k-points, cell with vacuum) on 16 vCPUs, summing to 3.4 min.", "r²SCAN+rVV10 relaxation in a fixed cell (64 atoms, 22 k-points, cell with vacuum, 5 steps): 7 s on one H100 GPU.", "Together these used 4.5 vCPU-hours and 7 s of an H100.", "These runs were for 3 cuts of its faces together."]}}